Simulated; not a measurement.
{"formula": "CuTeF6", "space_group": "P-1", "property": "altermagnetism and spin splitting", "method": {"name": "r²SCAN+U (U = 3 eV on Cu)", "program": "dft", "known_error": "Its classing of a given order agreed with a second analysis for all 137 antiferromagnets in our tests, so it is as sure as the calculated order and structure."}, "notes": ["These values belong to the calculated collinear order, which may well not be the real one, and another order would have others.", "The values leave out spin–orbit coupling.", "The remaining notes are on the crystal's structure and ground state.", "In our tests on five chlorides and bromides, the gap in r²SCAN with a U was up to 1.5 eV too narrow. We have tested no fluoride, whose gap may be several eV too narrow.", "r²SCAN+U can choose the wrong magnetic order, or give one to a crystal that really has none.", "With a U, an order of the d orbitals can distort a crystal far more than it really does."], "structure": {"cell": {"a": 5.148, "b": 5.263, "c": 5.566, "alpha": 63.34, "beta": 64.61, "gamma": 60.79}, "sites": [["Cu", "1a", 0, 0, 0], ["Te", "1h", 0.5, 0.5, 0.5], ["F", "2i", 0.1182, 0.3817, 0.75], ["F", "2i", 0.2352, 0.893, 0.2406], ["F", "2i", 0.3883, 0.7536, 0.7485]], "relaxed_in": "r²SCAN+U (U = 3 eV on Cu)", "starting_structure": "a calculated one from the Alexandria database"}, "values": {"is_altermagnet": false, "largest_spin_moment_within_a_sphere_μB": 0.8}, "ground_state": {"method": "r²SCAN+U", "program": "dft", "energy_above_hull_meV_per_atom": 119, "magnetic_order": "antiferromagnetic"}, "notes_on_the_results": {"notes": ["In the calculated order, spins are opposed in all of the Cu–Cu pairs at 5.15 Å and in half at 5.27 Å. The real crystal's pattern can be another.", "It isn't an altermagnet, since a translation takes one spin's atoms to the other's, which makes the two spins' bands the same at every k-point. None of the orders that were searched is one.", "The remaining notes are on the crystal's structure and ground state.", "The crystal's relaxation began in space group R-3 with 8 atoms in the primitive cell, and didn't keep that symmetry."]}}